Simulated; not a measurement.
{"what": "Decomposition of AlH(CH3)2 in the gas", "formula": "AlC2H7", "about": "The first step by which one uncharged molecule falls into two, in the gas, which competes with atomic layer deposition. Routes of several steps, chains of radicals, reactions between molecules and those on surfaces weren't searched, and any of them can be far faster. The molecule is a precursor, a co-reactant or a possible by-product of a cycle that deposits a conductor, and may never have been made. Formulas show which atoms are joined, and no multiple bonds.", "method": {"program": "The DFT code, in Gaussian basis sets, with all electrons and scalar relativity (X2C), but for the values that are marked as in plane waves.", "search": "The learned potential OrbMol-v2 searched each species' shapes, conformers and spins. It also ranked the breaking of every bond outside a ring, and the usual eliminations, in which an atom or group moves through a ring of up to six to another that then leaves. It sought the saddles of up to six with low products. DFT followed the loss of each ligand from a metal, and what the potential found likeliest of the rest. Retro-ene steps, those that break two bonds of a ring, and most within one alkyl group weren't searched.", "structures": "The lowest few forms of each low spin, and the saddles, were relaxed in PBE0-D3(BJ), which also gave the harmonic vibrations. That used x2c-TZVPPall on C and H, and the energies' basis on other atoms.", "energies": "Single points on those structures, each with a search for lower electronic states, in x2c-TZVPPall (quadruple zeta from K on) with added diffuse functions, and with no counterpoise correction. Open shells are unrestricted, and so is a singlet where that lowers it. Each species has the spin that is lowest in ωB97M-V, which is the main method, and a saddle has the molecule's. ωB97M(2) is a double hybrid, which can fail badly for a partly filled d shell.", "CCSD(T)": "On restricted Hartree–Fock orbitals, in x2c-TZVPPall, plus MP2's change on going to x2c-QZVPPall with added diffuse functions. Hf to Hg instead have cc-pwCVTZ-PP and cc-pwCVQZ-PP, with core potentials. The valence is correlated, with any shells just under it. It isn't extrapolated to a complete basis.", "plane_waves": "Four functionals that are used on metals' surfaces are shown for comparison, and enter no rate. They are PAW single points on the same structures and spins, with 10 Å or more between periodic images, and cutoffs centred on 510 or 570 eV. RPBE has no dispersion, and optB88-vdW is close kin to rev-vdW-DF2, so their agreement shows little.", "thermal_terms": "An ideal gas of rigid rotors with unscaled harmonic vibrations, in one conformer. The entropy of modes under about 100 cm⁻¹ is damped by Grimme's formula. All the methods share these terms, and the spin–orbit shift.", "charges_and_bond_orders": "Intrinsic charges come from the DFT code's own form of intrinsic atomic orbitals, and bond orders are Wiberg–Mayer indices in similar orbitals.", "rates": "A channel with a saddle has transition-state theory's rate, with no tunnelling. One without is a rough ceiling, as no path was calculated: the equilibrium constant, times the rate at which its products would rejoin at every collision of hard spheres 5 Å across. That ceiling and kT/h cap every channel. A barrier to rejoining, a change of spin or the need to line up can make the real rate lower by powers of ten. Each is then slowed to 100 Pa of N2 by Lindemann and Hinshelwood's formula, with strong collisions and harmonic states. They're forward rates alone, and an error of 10 kJ/mol changes one 8-fold at 300 °C. The shared entropies' error can be tenfold too, and isn't in the spread."}, "check_against_measurements": "On 36 measured main-group bond enthalpies (nearly all to H, halogens or alkyls, and none of them to Ga or In), ωB97M-V is off by a mean of 10 kJ/mol (3.1%), and passes the marks that were set beforehand. A check on 9 measured activation energies (of β-hydride elimination from alkyls of B, Al and Ga, and of the decay of SiH4, Si2H6 and GeH4) missed its marks, as only 5 gave a saddle in PBE0. With ωB97M-V added for such saddles, 9 of the same cases give one, and ωB97M-V is off by a mean of 10 kJ/mol (6.3%), and most on Si2H6, whose saddle lies under its products. Its changes between like molecules are 83% off, and too few are clear for a verdict. On 19 measured enthalpies of splitting dimers (halides of Li, Na, K, Al, Ga, In, Sn and Fe, and Al2Me6), ωB97M-V is off by a mean of 5 kJ/mol (3.1%), and passes the marks that were set beforehand. Its cases on iron's chlorides hadn't all given a value. Those had too few cases like this molecule's fastest channel to check it. Against 5 measured rates of silanes' and aluminium alkyls' eliminations at high pressure, the rates were off by a mean factor of 18.1 in ωB97M-V, 19.8 in PBE0-D3(BJ) and 86.0 in r²SCAN-D4. As free-energy barriers, in ωB97M-V, 8 differences between them of over 0.2 eV (0.68 on average) were 29% off, and 100% had the right sign. So ωB97M-V missed our pass mark (tenfold, with differences under 50% off and 85% right in sign). No transition metal's rate was checked, nor the slowing at low pressure.", "searched": {"starts_of_the_molecule": 20, "channels_ranked_by_the_learned_potential": 7, "saddles_sought": 4, "saddles_that_it_found": 4}, "channels": [{"reaction": "AlH(CH3)2 → AlH(CH3) + CH3", "how": "a ligand leaves the metal", "products_less_the_molecule": {"enthalpy_at_298_K_kJ_per_mol": {"ωB97M-V": 355.8, "PBE0-D3(BJ)": 331.9, "r²SCAN-D4": 319.6, "ωB97M(2)": 351.4, "CCSD(T)": 343.6}, "agreement": "They agree on its sign, and span 36 kJ/mol, or 10% of ωB97M-V's.", "the_same_in_plane_waves": {"rev-vdW-DF2": 329.2, "r²SCAN+rVV10": 320.1, "optB88-vdW": 326.2, "RPBE": 308.1}, "PBE0-D3(BJ)_entropy_at_298_K_and_1_bar_J_per_mol_K": 146}, "ceiling_on_the_forward_rate_at_300_°C": {"log10_per_s_in_100_Pa_of_N2": {"ωB97M-V": -14.5, "PBE0-D3(BJ)": -12.3, "r²SCAN-D4": -11.2, "ωB97M(2)": -14.1, "CCSD(T)": -13.4}, "in_ωB97M-V": {"at_high_pressure": {"log10_per_s": -14.5, "Arrhenius_energy_kJ_per_mol": 357, "log10_of_the_prefactor_per_s": 18.0}, "log10_of_the_share_of_10_Pa_of_this_reactant_that_this_step_alone_would_split_at_equilibrium": -10.3}}}, {"reaction": "AlH(CH3)2 → Al(CH2)(CH3) + H2", "how": "H moves from C to H through a ring of 4 atoms, and the bond between that H and Al breaks", "products_less_the_molecule": {"enthalpy_at_298_K_kJ_per_mol": {"ωB97M-V": 274.6, "PBE0-D3(BJ)": 277.2, "r²SCAN-D4": 269.8, "ωB97M(2)": 274.7, "CCSD(T)": 267.4}, "agreement": "They agree on its sign, and span 10 kJ/mol, or 4% of ωB97M-V's.", "the_same_in_plane_waves": {"rev-vdW-DF2": 249.9, "r²SCAN+rVV10": 270.8, "optB88-vdW": 251.3, "RPBE": 244.5}, "PBE0-D3(BJ)_entropy_at_298_K_and_1_bar_J_per_mol_K": 112}, "saddle": {"notes": "It's the lowest of 16 tries with the learned potential, refined in PBE0-D3(BJ). It was followed downhill to both sides in PBE0-D3(BJ).", "over_the_molecule": {"enthalpy_at_298_K_kJ_per_mol": {"ωB97M-V": 294.7, "PBE0-D3(BJ)": 280.9, "r²SCAN-D4": 270.6, "ωB97M(2)": 295.9, "CCSD(T)": 286.7}, "agreement": "They agree on its sign, and span 25 kJ/mol, or 9% of ωB97M-V's.", "the_same_in_plane_waves": {"rev-vdW-DF2": 257.0, "r²SCAN+rVV10": 270.2, "optB88-vdW": 261.8, "RPBE": 260.3}, "PBE0-D3(BJ)_entropy_at_298_K_and_1_bar_J_per_mol_K": -9}, "in_PBE0-D3(BJ)": {"imaginary_wavenumber_cm⁻¹": 794, "breaking": [{"bond": "C–H", "length_Å": 1.769, "PBE0_order": 0.24}, {"bond": "Al–H", "length_Å": 1.808, "PBE0_order": 0.33}], "forming": [{"bond": "H–H", "length_Å": 0.923, "PBE0_order": 0.5}], "atoms_Å": "Al 0.000 0.000 0.000; C 1.756 0.558 0.622; H 1.914 0.322 1.675; H 1.873 1.638 0.501; H 2.542 0.064 0.044; C -1.037 -0.445 -1.448; H -2.113 -0.515 -1.280; H -0.747 -0.940 -2.373; H -1.261 1.079 -0.579; H -1.267 1.247 0.329"}}, "forward_rate_at_300_°C": {"log10_per_s_in_100_Pa_of_N2": {"ωB97M-V": -14.2, "PBE0-D3(BJ)": -12.9, "r²SCAN-D4": -12.0, "ωB97M(2)": -14.3, "CCSD(T)": -13.4}, "in_ωB97M-V": {"at_high_pressure": {"log10_per_s": -14.2, "Arrhenius_energy_kJ_per_mol": 301, "log10_of_the_prefactor_per_s": 13.2}, "log10_of_the_share_of_10_Pa_of_this_reactant_that_this_step_alone_would_split_at_equilibrium": -7.5}}}, {"reaction": "AlH(CH3)2 → Al(CH3) + CH4", "how": "C and H join and leave the same Al", "products_less_the_molecule": {"enthalpy_at_298_K_kJ_per_mol": {"ωB97M-V": 100.5, "PBE0-D3(BJ)": 106.1, "r²SCAN-D4": 119.4, "ωB97M(2)": 99.8, "CCSD(T)": 98.7}, "agreement": "They agree on its sign, and span 21 kJ/mol, or 21% of ωB97M-V's.", "the_same_in_plane_waves": {"rev-vdW-DF2": 94.6, "r²SCAN+rVV10": 120.5, "optB88-vdW": 97.3, "RPBE": 84.7}, "PBE0-D3(BJ)_entropy_at_298_K_and_1_bar_J_per_mol_K": 108}, "saddle": {"notes": "It's the lowest of 16 tries with the learned potential, refined in PBE0-D3(BJ). It was followed downhill to both sides in PBE0-D3(BJ).", "over_the_molecule": {"enthalpy_at_298_K_kJ_per_mol": {"ωB97M-V": 313.5, "PBE0-D3(BJ)": 294.0, "r²SCAN-D4": 287.8, "ωB97M(2)": 319.1, "CCSD(T)": 305.9}, "agreement": "They agree on its sign, and span 31 kJ/mol, or 10% of ωB97M-V's.", "the_same_in_plane_waves": {"rev-vdW-DF2": 268.0, "r²SCAN+rVV10": 287.6, "optB88-vdW": 273.4, "RPBE": 270.5}, "PBE0-D3(BJ)_entropy_at_298_K_and_1_bar_J_per_mol_K": -3}, "in_PBE0-D3(BJ)": {"imaginary_wavenumber_cm⁻¹": 1319, "breaking": [{"bond": "Al–C", "length_Å": 2.235, "PBE0_order": 0.74}, {"bond": "Al–H", "length_Å": 1.582, "PBE0_order": 0.75}], "forming": [{"bond": "C–H", "length_Å": 1.707, "PBE0_order": 0.21}], "atoms_Å": "Al 0.000 0.000 0.000; C 1.987 -0.697 0.750; H 1.699 -1.682 1.133; H 2.634 -0.207 1.476; H 2.519 -0.789 -0.202; C -0.228 -1.534 -1.198; H -0.171 -2.455 -0.611; H 0.598 -1.550 -1.914; H -1.169 -1.524 -1.746; H 0.985 0.652 1.052"}}, "forward_rate_at_300_°C": {"log10_per_s_in_100_Pa_of_N2": {"ωB97M-V": -15.5, "PBE0-D3(BJ)": -13.8, "r²SCAN-D4": -13.2, "ωB97M(2)": -16.1, "CCSD(T)": -14.9}, "in_ωB97M-V": {"at_high_pressure": {"log10_per_s": -15.5, "Arrhenius_energy_kJ_per_mol": 319, "log10_of_the_prefactor_per_s": 13.6}, "log10_of_the_share_of_10_Pa_of_this_reactant_that_this_step_alone_would_split_at_equilibrium": -0.1}}}, {"reaction": "AlH(CH3)2 → Al(CH3)2 + H", "how": "a ligand leaves the metal", "products_less_the_molecule": {"enthalpy_at_298_K_kJ_per_mol": {"ωB97M-V": 362.9, "PBE0-D3(BJ)": 335.2, "r²SCAN-D4": 339.6, "ωB97M(2)": 358.5, "CCSD(T)": 357.3}, "agreement": "They agree on its sign, and span 28 kJ/mol, or 8% of ωB97M-V's.", "the_same_in_plane_waves": {"rev-vdW-DF2": 345.6, "r²SCAN+rVV10": 339.3, "optB88-vdW": 346.4, "RPBE": 325.3}, "PBE0-D3(BJ)_entropy_at_298_K_and_1_bar_J_per_mol_K": 108}, "ceiling_on_the_forward_rate_at_300_°C": {"log10_per_s_in_100_Pa_of_N2": {"ωB97M-V": -16.8, "PBE0-D3(BJ)": -14.2, "r²SCAN-D4": -14.6, "ωB97M(2)": -16.4, "CCSD(T)": -16.3}, "in_ωB97M-V": {"at_high_pressure": {"log10_per_s": -16.8, "Arrhenius_energy_kJ_per_mol": 364, "log10_of_the_prefactor_per_s": 16.4}, "log10_of_the_share_of_10_Pa_of_this_reactant_that_this_step_alone_would_split_at_equilibrium": -11.7}}}, {"reaction": "AlH(CH3)2 → AlH(CH2) + CH4", "how": "H moves from C to C through a ring of 4 atoms, and the bond between that C and Al breaks", "products_less_the_molecule": {"enthalpy_at_298_K_kJ_per_mol": {"ωB97M-V": 264.2, "PBE0-D3(BJ)": 266.6, "r²SCAN-D4": 261.6, "ωB97M(2)": 262.2, "CCSD(T)": 254.8}, "agreement": "They agree on its sign, and span 12 kJ/mol, or 4% of ωB97M-V's.", "the_same_in_plane_waves": {"rev-vdW-DF2": 242.0, "r²SCAN+rVV10": 263.3, "optB88-vdW": 243.7, "RPBE": 232.4}, "PBE0-D3(BJ)_entropy_at_298_K_and_1_bar_J_per_mol_K": 121}, "saddle": {"notes": "It's the lowest of 16 tries with the learned potential, refined in PBE0-D3(BJ). It was followed downhill to both sides in PBE0-D3(BJ).", "over_the_molecule": {"enthalpy_at_298_K_kJ_per_mol": {"ωB97M-V": 324.9, "PBE0-D3(BJ)": 309.0, "r²SCAN-D4": 301.2, "ωB97M(2)": 328.0, "CCSD(T)": 321.4}, "agreement": "They agree on its sign, and span 27 kJ/mol, or 8% of ωB97M-V's.", "the_same_in_plane_waves": {"rev-vdW-DF2": 286.5, "r²SCAN+rVV10": 300.4, "optB88-vdW": 292.7, "RPBE": 292.2}, "PBE0-D3(BJ)_entropy_at_298_K_and_1_bar_J_per_mol_K": -12}, "in_PBE0-D3(BJ)": {"imaginary_wavenumber_cm⁻¹": 1371, "breaking": [{"bond": "C–H", "length_Å": 1.649, "PBE0_order": 0.29}, {"bond": "Al–C", "length_Å": 2.178, "PBE0_order": 0.37}], "forming": [{"bond": "C–H", "length_Å": 1.361, "PBE0_order": 0.46}], "atoms_Å": "Al 0.000 0.000 0.000; C 2.113 -0.429 -0.304; H 2.316 -0.450 0.771; H 2.483 0.502 -0.737; H 2.717 -1.234 -0.731; C -0.461 -0.974 -1.482; H -1.388 -1.514 -1.666; H 1.048 -1.095 -0.827; H 0.051 -0.741 -2.419; H -0.269 0.274 1.534"}}, "forward_rate_at_300_°C": {"log10_per_s_in_100_Pa_of_N2": {"ωB97M-V": -17.0, "PBE0-D3(BJ)": -15.6, "r²SCAN-D4": -14.8, "ωB97M(2)": -17.3, "CCSD(T)": -16.7}, "in_ωB97M-V": {"at_high_pressure": {"log10_per_s": -17.0, "Arrhenius_energy_kJ_per_mol": 332, "log10_of_the_prefactor_per_s": 13.2}, "log10_of_the_share_of_10_Pa_of_this_reactant_that_this_step_alone_would_split_at_equilibrium": -6.8}}}], "oligomers": {"Al2H2(CH3)4 → 2 AlH(CH3)2": {"enthalpy_at_298_K_kJ_per_mol": {"ωB97M-V": 139.2, "PBE0-D3(BJ)": 153.4, "r²SCAN-D4": 154.8, "ωB97M(2)": 141.3, "CCSD(T)": 144.8}, "agreement": "They agree on its sign, and span 16 kJ/mol, or 11% of ωB97M-V's.", "the_same_in_plane_waves": {"rev-vdW-DF2": 136.5, "r²SCAN+rVV10": 155.7, "optB88-vdW": 138.8, "RPBE": 118.1}, "PBE0-D3(BJ)_entropy_at_298_K_and_1_bar_J_per_mol_K": 192}, "Al3H3(CH3)6 → 3 AlH(CH3)2": {"enthalpy_at_298_K_kJ_per_mol": {"ωB97M-V": 235.9, "PBE0-D3(BJ)": 257.4, "r²SCAN-D4": 258.8, "ωB97M(2)": 237.5, "CCSD(T)": 243.4}, "agreement": "They agree on its sign, and span 23 kJ/mol, or 10% of ωB97M-V's.", "the_same_in_plane_waves": {"rev-vdW-DF2": 228.8, "r²SCAN+rVV10": 259.6, "optB88-vdW": 237.5, "RPBE": 180.6}, "PBE0-D3(BJ)_entropy_at_298_K_and_1_bar_J_per_mol_K": 361}, "log10_of_the_share_of_formula_units_that_are_single_in_10_Pa": {"100 °C": {"ωB97M-V": -3.0, "PBE0-D3(BJ)": -4.0, "r²SCAN-D4": -4.1, "ωB97M(2)": -3.2, "CCSD(T)": -3.4}, "200 °C": {"ωB97M-V": -0.9, "PBE0-D3(BJ)": -1.7, "r²SCAN-D4": -1.8, "ωB97M(2)": -1.1, "CCSD(T)": -1.2}, "300 °C": {"ωB97M-V": 0.0, "PBE0-D3(BJ)": -0.3, "r²SCAN-D4": -0.4, "ωB97M(2)": 0.0, "CCSD(T)": -0.1}, "400 °C": {"ωB97M-V": 0.0, "PBE0-D3(BJ)": 0.0, "r²SCAN-D4": 0.0, "ωB97M(2)": 0.0, "CCSD(T)": 0.0}}}, "these_channels_together": {"conditions": "10 Pa of the vapour in 100 Pa of N2. In ωB97M-V at 300 °C the fastest is AlH(CH3)2 → Al(CH2)(CH3) + H2, which has the rate of its saddle. Each channel is weighted by the share of the formula units that are in its reactant.", "fastest_of_them_at_300_°C": {"ωB97M-V": "AlH(CH3)2 → Al(CH2)(CH3) + H2", "PBE0-D3(BJ)": "AlH(CH3)2 → AlH(CH3) + CH3", "r²SCAN-D4": "AlH(CH3)2 → AlH(CH3) + CH3", "ωB97M(2)": "AlH(CH3)2 → AlH(CH3) + CH3", "CCSD(T)": "AlH(CH3)2 → AlH(CH3) + CH3"}, "log10_of_the_forward_rate_per_s": {"100 °C": {"ωB97M-V": -31.8, "PBE0-D3(BJ)": -30.8, "r²SCAN-D4": -29.5, "ωB97M(2)": -32.1, "CCSD(T)": -31.1}, "200 °C": {"ωB97M-V": -20.9, "PBE0-D3(BJ)": -19.9, "r²SCAN-D4": -18.8, "ωB97M(2)": -21.1, "CCSD(T)": -20.3}, "300 °C": {"ωB97M-V": -14.0, "PBE0-D3(BJ)": -12.5, "r²SCAN-D4": -11.5, "ωB97M(2)": -13.9, "CCSD(T)": -13.2}, "400 °C": {"ωB97M-V": -9.5, "PBE0-D3(BJ)": -7.8, "r²SCAN-D4": -6.9, "ωB97M(2)": -9.3, "CCSD(T)": -8.7}}, "spread_across_methods_in_powers_of_ten": {"100 °C": 2.6, "200 °C": 2.2, "300 °C": 2.5, "400 °C": 2.6}, "°C_at_which_the_forward_rate_reaches_0.01_per_s": {"ωB97M-V": 665, "PBE0-D3(BJ)": 600, "r²SCAN-D4": 570, "ωB97M(2)": 650, "CCSD(T)": 630}, "°C_at_which_AlH(CH3)2 → Al(CH2)(CH3) + H2_alone_would_split_1%_of_10_Pa_of_its_reactant_at_equilibrium": {"ωB97M-V": 740, "PBE0-D3(BJ)": 750, "r²SCAN-D4": 725, "ωB97M(2)": 740, "CCSD(T)": 715}}, "species": [{"species": "AlH(CH3)2", "spin_in_ωB97M-V": "singlet", "in_PBE0-D3(BJ)": {"ligands": [{"ligand": "CH3", "count": 2, "distances_Å": {"Al–C": [1.953]}, "summed_bond_order": 0.84, "intrinsic_charge_e": -0.39}, {"ligand": "H", "count": 1, "distances_Å": {"Al–H": [1.594]}, "summed_bond_order": 0.9, "intrinsic_charge_e": -0.25}], "centre's_charge_e": {"intrinsic": 1.03, "Bader": 2.27}, "dipole_moment_D": 0.67, "highest_filled_level_eV": -7.76, "orbital_gap_eV": 6.9, "zero_point_energy_kJ_per_mol": 201.6, "entropy_at_298_K_J_per_mol_K": 318, "atoms_Å": "Al 0.000 0.000 0.000; C 1.886 -0.246 0.446; H 1.980 -0.956 1.276; H 2.354 0.683 0.782; H 2.473 -0.646 -0.384; C -0.869 -0.971 -1.455; H -1.599 -1.682 -1.053; H -0.172 -1.534 -2.079; H -1.434 -0.293 -2.103; H -0.877 0.999 0.879"}}, {"species": "Al2H2(CH3)4", "spin_in_ωB97M-V": "singlet", "in_PBE0-D3(BJ)": {"ligands": [{"ligand": "CH3", "count": 4, "distances_Å": {"Al–C": [1.951]}, "summed_bond_order": 0.85, "intrinsic_charge_e": -0.37}, {"ligand": "H, bridging", "count": 2, "distances_Å": {"Al–H": [1.747, 1.747]}, "summed_bond_order": 0.88, "intrinsic_charge_e": -0.23}], "distances_from_the_first_centre_to_the_others_Å": [2.612], "first_centre's_charge_e": {"intrinsic": 0.96, "Bader": 2.3}, "atoms_Å": "Al 0.000 0.000 0.000; C 0.460 -1.887 -0.180; H 0.343 -2.414 0.771; H 1.503 -2.008 -0.487; H -0.162 -2.398 -0.919; C 0.841 1.306 1.179; H 0.383 2.295 1.098; H 1.905 1.415 0.949; H 0.771 0.995 2.225; H -1.736 0.173 0.089; Al -1.953 0.875 -1.496; C -2.801 -0.427 -2.675; H -2.694 -0.138 -3.724; H -2.373 -1.426 -2.563; H -3.873 -0.502 -2.471; C -2.405 2.765 -1.318; H -1.777 3.273 -0.582; H -3.446 2.893 -1.009; H -2.287 3.289 -2.270; H -0.217 0.700 -1.585"}}, {"species": "Al3H3(CH3)6", "spin_in_ωB97M-V": "singlet", "in_PBE0-D3(BJ)": {"ligands": [{"ligand": "CH3", "count": 6, "distances_Å": {"Al–C": [1.952]}, "summed_bond_order": 0.85, "intrinsic_charge_e": -0.37}, {"ligand": "H, bridging", "count": 3, "distances_Å": {"Al–H": [1.711, 1.713]}, "summed_bond_order": 0.88, "intrinsic_charge_e": -0.26}], "distances_from_the_first_centre_to_the_others_Å": [3.073, 3.162], "first_centre's_charge_e": {"intrinsic": 0.99, "Bader": 2.3}, "atoms_Å": "Al 0.000 0.000 0.000; C 0.072 -1.745 -0.872; H -0.904 -2.231 -0.929; H 0.452 -1.655 -1.894; H 0.746 -2.419 -0.337; C 1.531 1.096 0.512; H 2.182 0.550 1.202; H 2.136 1.360 -0.360; H 1.236 2.025 1.003; H -1.019 -0.190 1.363; Al -2.316 0.816 1.847; C -1.674 2.651 2.038; H -2.507 3.335 2.225; H -1.143 3.019 1.157; H -0.991 2.734 2.888; C -3.303 -0.212 3.180; H -3.544 -1.217 2.829; H -4.245 0.283 3.437; H -2.728 -0.313 4.104; H -3.222 0.684 0.401; Al -2.725 1.079 -1.188; C -3.155 2.952 -1.531; H -2.780 3.614 -0.748; H -4.237 3.094 -1.595; H -2.730 3.287 -2.481; C -3.221 -0.440 -2.309; H -3.039 -1.400 -1.823; H -4.282 -0.397 -2.571; H -2.656 -0.435 -3.246; H -1.041 1.035 -0.882"}}, {"species": "AlH(CH3)", "spin_in_ωB97M-V": "doublet", "in_PBE0-D3(BJ)": {"ligands": [{"ligand": "CH3", "count": 1, "distances_Å": {"Al–C": [1.964]}, "summed_bond_order": 0.89, "intrinsic_charge_e": -0.37}, {"ligand": "H", "count": 1, "distances_Å": {"Al–H": [1.608]}, "summed_bond_order": 0.92, "intrinsic_charge_e": -0.23}], "centre's_charge_e": {"intrinsic": 0.59, "Bader": 1.47}, "atoms_Å": "Al 0.000 0.000 0.000; C 0.299 -1.139 1.571; H 1.376 -1.280 1.717; H -0.171 -2.120 1.511; H -0.079 -0.630 2.465; H 0.662 1.466 0.005"}}, {"species": "CH3", "spin_in_ωB97M-V": "doublet", "in_PBE0-D3(BJ)": {"bond_lengths_Å": {"C–H": [1.08]}, "atoms_Å": "C 0.000 0.000 0.000; H 0.208 0.568 0.894; H -0.318 -1.029 0.076; H 0.110 0.460 -0.970"}}, {"species": "Al(CH3)2", "spin_in_ωB97M-V": "doublet", "in_PBE0-D3(BJ)": {"ligands": [{"ligand": "CH3", "count": 2, "distances_Å": {"Al–C": [1.969]}, "summed_bond_order": 0.87, "intrinsic_charge_e": -0.38}], "centre's_charge_e": {"intrinsic": 0.76, "Bader": 1.49}, "atoms_Å": "Al 0.000 0.000 0.000; C 1.022 0.867 -1.443; H 1.653 1.657 -1.020; H 1.660 0.190 -2.011; H 0.329 1.350 -2.141; C -1.183 1.140 1.086; H -1.712 0.611 1.879; H -0.596 1.945 1.544; H -1.927 1.615 0.437"}}, {"species": "H", "spin_in_ωB97M-V": "doublet"}, {"species": "Al(CH2)(CH3)", "spin_in_ωB97M-V": "singlet", "in_PBE0-D3(BJ)": {"ligands": [{"ligand": "CH2", "count": 1, "distances_Å": {"Al–C": [1.784]}, "summed_bond_order": 1.8, "intrinsic_charge_e": -0.61}, {"ligand": "CH3", "count": 1, "distances_Å": {"Al–C": [1.941]}, "summed_bond_order": 0.91, "intrinsic_charge_e": -0.31}], "centre's_charge_e": {"intrinsic": 0.92, "Bader": 2.04}, "atoms_Å": "Al 0.000 0.000 0.000; C -1.690 0.099 0.563; H -2.457 -0.581 0.205; H -2.077 0.982 1.064; C 1.894 -0.276 -0.325; H 2.214 0.136 -1.283; H 2.127 -1.343 -0.313; H 2.482 0.197 0.466"}}, {"species": "H2", "spin_in_ωB97M-V": "singlet", "in_PBE0-D3(BJ)": {"bond_lengths_Å": {"H–H": [0.74]}, "atoms_Å": "H 0.000 0.000 0.000; H -0.017 0.678 -0.309"}}, {"species": "Al(CH3)", "spin_in_ωB97M-V": "singlet", "in_PBE0-D3(BJ)": {"ligands": [{"ligand": "CH3", "count": 1, "distances_Å": {"Al–C": [1.987]}, "summed_bond_order": 0.87, "intrinsic_charge_e": -0.43}], "centre's_charge_e": {"intrinsic": 0.43, "Bader": 0.8}, "atoms_Å": "Al 0.000 0.000 0.000; C 0.230 0.130 -1.970; H 0.408 -0.853 -2.424; H -0.657 0.555 -2.455; H 1.081 0.768 -2.239"}}, {"species": "CH4", "spin_in_ωB97M-V": "singlet", "in_PBE0-D3(BJ)": {"bond_lengths_Å": {"C–H": [1.09]}, "atoms_Å": "C 0.000 0.000 0.000; H 0.445 -0.873 -0.475; H -1.022 0.125 -0.354; H -0.004 -0.137 1.080; H 0.582 0.885 -0.251"}}, {"species": "AlH(CH2)", "spin_in_ωB97M-V": "singlet", "in_PBE0-D3(BJ)": {"ligands": [{"ligand": "CH2", "count": 1, "distances_Å": {"Al–C": [1.781]}, "summed_bond_order": 1.85, "intrinsic_charge_e": -0.58}, {"ligand": "H", "count": 1, "distances_Å": {"Al–H": [1.571]}, "summed_bond_order": 0.94, "intrinsic_charge_e": -0.18}], "centre's_charge_e": {"intrinsic": 0.76, "Bader": 2.0}, "atoms_Å": "Al 0.000 0.000 0.000; C -0.327 0.865 -1.522; H -1.303 1.282 -1.751; H 0.470 1.206 -2.176; H 0.248 -0.969 1.212"}}], "relaxed_again_in_plane_waves": {"method": "From the same search, relaxed in rev-vdW-DF2 with the spin held, and with vibrations by finite differences. Its entropy is harmonic, at 1 bar, with softer modes raised to 50 cm⁻¹.", "species": [{"species": "AlH(CH3)2", "in_rev-vdW-DF2": {"spin": "singlet", "entropy_at_298_K_J_per_mol_K": 323, "wavenumbers_cm⁻¹_(imaginary_as_negative)": "-30 10 174 356 504 523 556 658 693 724 765 1187 1188 1397 1400 1404 1408 1842 2925 2927 2987 2989 3016 3017"}}, {"species": "Al2H2(CH3)4", "in_rev-vdW-DF2": {"spin": "singlet", "entropy_at_298_K_J_per_mol_K": 463, "wavenumbers_cm⁻¹_(imaginary_as_negative)": "56 75 82 87 88 92 128 152 155 156 169 320 523 553 563 578 600 618 636 670 687 693 706 730 735 821 1188 1189 1192 1194 1237 1328 1400 1401 1402 1403 1407 1411 1412 1412 1413 1464 2934 2935 2935 2936 3003 3003 3004 3004 3013 3013 3014 3014"}}, {"species": "Al3H3(CH3)6", "in_rev-vdW-DF2": {"spin": "singlet", "entropy_at_298_K_J_per_mol_K": 627, "wavenumbers_cm⁻¹_(imaginary_as_negative)": "36 43 58 77 83 87 89 96 101 105 119 131 134 138 140 157 158 165 215 231 248 492 531 553 556 558 574 597 599 615 623 635 640 678 686 688 704 705 728 740 750 769 951 1004 1062 1187 1187 1188 1189 1193 1196 1398 1398 1401 1401 1404 1405 1406 1408 1409 1410 1413 1415 1688 1767 1782 2931 2932 2933 2933 2933 2934 2999 2999 3000 3000 3001 3003 3008 3012 3014 3015 3015 3016"}}]}, "notes_on_the_results": {"doubts": ["The splitting of Al2H2(CH3)4 or Al3H3(CH3)6 isn't counted as decomposition. In ωB97M-V, under 0.1% of the formula units in 10 Pa are single AlH(CH3)2 at 100 °C, and 99.9% at 400 °C. The total lacks their reactions with each other, and the oligomers' own channels."]}, "run_times": ["search over shapes, conformers and spins, with the learned potential OrbMol-v2, 10 runs (2 to 20 atoms): 12 to 169 s each on 4 vCPUs (AMD EPYC, Intel Xeon).", "rev-vdW-DF2 relaxations and vibrations in plane waves, in the DFT code, 2 runs (10 to 20 atoms): 482 to 1,631 s each on 8 vCPUs (AMD EPYC).", "single points in four functionals in plane waves, in the DFT code, 15 runs (1 to 20 atoms): 44 to 142 s each on 8 vCPUs (AMD EPYC).", "single points in four functionals in plane waves, in the DFT code, in which at least one calculation stopped for want of memory (20 atoms): 54 s on 8 vCPUs (AMD EPYC).", "single points in four functionals in plane waves, in the DFT code, 3 runs (20 to 30 atoms): 64 to 85 s each on 16 vCPUs (AMD EPYC).", "search over shapes, conformers and spins, with the learned potential OrbMol-v2 (30 atoms): 94 s on 16 vCPUs (Intel Xeon).", "rev-vdW-DF2 relaxations and vibrations in plane waves, in the DFT code (30 atoms): 1,795 s on 16 vCPUs (AMD EPYC).", "PBE0-D3(BJ) relaxations and vibrations, in the DFT code, 10 runs (1 to 10 atoms): 3 to 74 s each on 4 vCPUs (AMD EPYC).", "single points in four functionals, with PBE0's charges and bond orders, in the DFT code, 13 runs (1 to 10 atoms): 4 to 41 s each on 4 vCPUs (AMD EPYC).", "survey of the ways to fall apart, with the learned potential OrbMol-v2 (10 atoms): 21 s on 4 vCPUs (AMD EPYC).", "CCSD(T) in a triple-zeta basis, and MP2 in a quadruple-zeta one, in the DFT code, 6 runs (8 to 10 atoms): 9 to 23 s each on 8 vCPUs (AMD EPYC).", "PBE0-D3(BJ) relaxations and vibrations, in the DFT code (20 atoms): 66 s on 8 vCPUs (AMD EPYC).", "single points in four functionals, with PBE0's charges and bond orders, in the DFT code (20 atoms): 78 s on 8 vCPUs (AMD EPYC).", "CCSD(T) in a triple-zeta basis, and MP2 in a quadruple-zeta one, in the DFT code (20 atoms): 106 s on 16 vCPUs (AMD EPYC).", "PBE0-D3(BJ) relaxations and vibrations, in the DFT code (30 atoms): 187 s on 16 vCPUs (AMD EPYC).", "single points in four functionals, with PBE0's charges and bond orders, in the DFT code (30 atoms): 74 s on 16 vCPUs (AMD EPYC).", "CCSD(T) in a triple-zeta basis, and MP2 in a quadruple-zeta one, in the DFT code (30 atoms): 30 s on one H200.", "CCSD(T) in a triple-zeta basis, and MP2 in a quadruple-zeta one, in the DFT code, 7 runs (1 to 6 atoms): 2 to 9 s each on 4 vCPUs (AMD EPYC).", "search for a saddle point, with the learned potential OrbMol-v2, 4 runs (10 atoms): 82 to 181 s each on 4 vCPUs (AMD EPYC).", "PBE0-D3(BJ) saddle search and vibrations, in the DFT code, 3 runs (10 atoms): 48 to 52 s each on 4 vCPUs (AMD EPYC)."]}